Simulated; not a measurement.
{"formula": "CaMn7O12", "space_group": "Im-3", "property": "plasma frequency and Fermi velocity", "method": {"name": "r²SCAN+U (U = 1.7 eV on Mn)", "program": "The DFT code and BoltzTraP2 26.3.1", "known_error": "In our tests on 28 metals, its plasma frequencies missed the measured ones by 13% in the median and were mostly too high, most of all in the magnets Fe and FeSn, at 1.7 and 2.6 times the measured."}, "notes": ["BoltzTraP2 interpolated the bands from 159 irreducible k-points. The sums over the Fermi surface are at 300 K, without spin–orbit coupling. The plasma frequency is Drude's, unscreened. All electrons are taken to have one mean free path λ, which isn't calculated. Correlations that make electrons heavier are left out.", "These figures depend on the U, and this method can leave a real Mott insulator metallic.", "These are the figures of the magnetic order that is given, and can change much with that order.", "The remaining notes are on the crystal's structure and ground state.", "r²SCAN+U can choose the wrong magnetic order, or give one to a crystal that really has none."], "caution": "The crystal's structure or ground state is in some doubt; see the notes after the results.", "values": {"plasma_frequency_eV": 2.83, "rms_fermi_velocity_1e5_m_per_s": 5.06, "resistivity_times_mean_free_path_1e-16_ohm_m2": 31.3, "spin_polarisation_of_current_percent": 100}, "structure": {"cell": {"a": 7.388}, "sites": [["Ca", "2a", 0, 0, 0], ["Mn", "6b", 0, 0.5, 0.5], ["Mn", "8c", 0.25, 0.25, 0.25], ["O", "24g", 0, 0.1783, 0.309]], "relaxed_in": "r²SCAN+U (U = 1.7 eV on Mn)", "starting_structure": "a calculated one from the Materials Project"}, "ground_state": {"method": "r²SCAN+U", "program": "dft", "energy_above_hull_meV_per_atom": 0, "magnetic_order": "ferromagnetic", "kind_of_order_is_decided_in_this_method": false}, "notes_on_the_results": {"notes": ["The mean plasma frequency is 2.83 eV for the majority spin and 0.00 eV for the minority spin, which add in squares. In these sums the two spins have 0.12 and 0.00 states per eV and atom. With one relaxation time, the current's spin polarisation is 100%, in favour of the majority spin.", "The remaining notes are on the crystal's structure and ground state.", "The Mn ions lie on a symmetry axis and, by a rough count from the net moment, may have their d level partly filled, and no run started from a Jahn–Teller distortion that alternates from ion to ion. So r²SCAN+U could have missed a gap that needs such a distortion, or an order of the orbitals or charges.", "The ground state's Fermi level lies about 1.0 eV above a gap of about 0.5 eV, with 3 electrons between them for every 20 atoms.", "The crystal comes out as a metal with its U, which suits insulators: a U favours moments, and an order of charges or orbitals that would open a gap can be missed."]}, "run_times": {"this_property": ["r²SCAN+U single point with band energies, 5 runs (20 atoms, 8×8×8 k-mesh, spin-polarised): from 16 s (bands at 35 k-points) to 45 s (bands at 320 k-points) on 16 vCPUs (AMD EPYC), summing to 2.5 min.", "BoltzTraP2, band interpolation and Boltzmann transport, 3 runs (20 atoms, 5 bands): from 3 s (76 irreducible k-points) to 5 s (159 irreducible k-points) on 4 vCPUs (AMD EPYC), summing to 12 s.", "Together these used 41 vCPU-minutes."]}}